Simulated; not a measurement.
{"formula": "Ba3CoNb2O9", "space_group": "P-3m1", "property": "vacancy", "of": {"defect": "Ba vacancy", "charge": 0}, "method": {"name": "r²SCAN+U (U = 2.3 eV on Co) supercell, relaxed in a fixed cell", "program": "dft", "known_error": ""}, "notes": ["Only the neutral defect was calculated, though in a crystal with a gap a charged one may cost less.", "An element's sites are numbered in the order in which the structure lists them.", "The remaining notes are on the crystal's structure and ground state.", "In our tests on oxides, the gap in r²SCAN with a U missed measured ones by 0.5 eV on average, and was about as often too wide as too narrow.", "r²SCAN+U can choose the wrong magnetic order, or give one to a crystal that really has none."], "caution": "Some of these results are doubtful; see the notes after them.", "structure": {"cell": {"a": 5.783, "c": 7.114}, "sites": [["Ba", "1a", 0, 0, 0], ["Ba", "2d", "1/3", "2/3", 0.3357], ["Co", "1b", 0, 0, 0.5], ["Nb", "2d", "1/3", "2/3", 0.8227], ["O", "3e", 0.5, 0, 0], ["O", "6i", 0.1722, 0.8278, 0.6753]], "relaxed_in": "r²SCAN+U (U = 2.3 eV on Co)", "starting_structure": "a calculated one from the Materials Project"}, "values": {"formation_energy_with_its_atom_put_in_its_element_eV": null, "element_as": null, "change_of_net_moment_muB": null}, "ground_state": {"method": "r²SCAN+U", "program": "dft", "energy_above_hull_meV_per_atom": 0, "magnetic_order": "antiferromagnetic"}, "notes_on_the_results": {"notes": ["Those differ slightly, which adds to the error of any difference between the runs, and can by itself fail a check.", "Its energy isn't settled. It changes how the orbitals are filled over 5.0 Å away, so the supercell has left the crystal's state. In a supercell of 120 atoms that repeats every 12.3 Å, the calculation gave 7.93 eV for the vacancy on Ba2, against bcc Ba (space group Im-3m). The cell's net moment changed by 2.00 μB. A lone vacancy's energy in this crystal may be very different, so nothing here counts as a value. A learned potential (PET-OMat) gave DFT its first guess. Two further starting structures for DFT, on one of the sites, had a new bond between two of the vacancy's anions. Those gave no clearly lower form."]}, "run_times": {"this_property": ["The learned potential PET-OMat, relaxations of a supercell with a vacancy (119 atoms, 2 defect positions): 2.1 min on 16 vCPUs (AMD EPYC).", "r²SCAN+U relaxation in a fixed cell, 13 runs (4 k-points, spin-polarised): from 93 s (119 atoms, 13 steps) to 49 min (119 atoms, 16 steps) on 16 vCPUs, summing to 3.0 h.", "r²SCAN+U single point (30 atoms, 16 k-points, spin-polarised): 31 s on 4 vCPUs (Intel Xeon).", "r²SCAN+U single point, 2 runs (spin-polarised): 29 s (30 atoms, 48 k-points) and 2.5 min (119 atoms, 12 k-points) on 16 vCPUs (Intel Xeon).", "r²SCAN+U relaxation in a fixed cell, with its SCF unconverged (119 atoms, 4 k-points, spin-polarised, 2 steps): 19 min on 16 vCPUs (AMD EPYC).", "r²SCAN+U relaxation in a fixed cell (119 atoms, 4 k-points, spin-polarised, 17 steps): 3.9 h on 32 vCPUs (Intel Xeon).", "Together these used 181 vCPU-hours.", "Its runs, timed or not, include those on the perfect crystal, but not any shared ones behind its element's energy."]}}